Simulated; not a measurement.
{"formula": "C10H12IN3O", "space_group": "P-1", "property": "orbital make-up of the electronic states", "method": {"name": "r²SCAN+rVV10, with Löwdin's projections of the states", "program": "our DFT code", "known_error": "In our tests on 61 crystals, our DFT code and VASP agreed within 0.05 eV on a centre and 1 point on a share nine times in ten, but another choice of orbitals often changes a share by 10 to 60% of itself, and typically moves a centre by 0.1 eV, or by 0.3 for an early metal's d and 0.7 for a metal's p."}, "notes": ["Our DFT code projects the states on free atoms' orbitals, made orthogonal by Löwdin's method, and our own script averages over energy, so counts and shares are approximate.", "A shell's centre is the mean energy of the middle 80% of its filled states, over all its element's atoms, and its marks are the means around their 10% and 90% points. Its count includes its share of the bonds, so a formally empty shell has one too.", "Energies are from the valence-band top, and states are counted down to −12 eV. A shell may have gaps between its marks, so its centre is a mean and needn't be a level. Weight in a distant band can pull a mark far out, and the centre too.", "The shares of the highest filled and the lowest empty state are means over any states that are degenerate with them. Those within 0.3 eV can differ, since a flatter band nearby can outweigh that state.", "The rest of the states lies in shells that aren't named, such as most elements' outer s, or in no orbital, as between the atoms.", "These states are calculated without spin–orbit coupling, which would split I 5p.", "The remaining notes are on the crystal's structure and ground state.", "In a crystal of molecules, the gap in r²SCAN+rVV10 was typically 35 to 45% narrower than by G₀W₀ in our tests.", "With spin–orbit coupling a gap in r²SCAN+rVV10 is usually too narrow, so it needn't be nearer the real one than the gap without."], "caution": "Some of these results are doubtful; see the notes after them.", "structure": {"cell": {"a": 7.206, "b": 8.804, "c": 9.414, "alpha": 104.17, "beta": 106.82, "gamma": 92.13}, "sites": [["C", "2i", 0.101, 0.331, 0.2933], ["C", "2i", 0.1201, 0.215, 0.1692], ["C", "2i", 0.1337, 0.2995, 0.4346], ["C", "2i", 0.1714, 0.0712, 0.1929], ["C", "2i", 0.1827, 0.1494, 0.4462], ["C", "2i", 0.271, 0.9837, 0.6263], ["C", "2i", 0.3031, 0.9738, 0.7782], ["C", "2i", 0.3616, 0.8384, 0.8157], ["C", "2i", 0.3599, 0.725, 0.5582], ["C", "2i", 0.3906, 0.7106, 0.7042], ["H", "2i", -0.0069, 0.3365, 0.8272], ["H", "2i", 0.0601, 0.4446, 0.278], ["H", "2i", 0.0965, 0.2375, 0.0577], ["H", "2i", 0.1214, 0.3856, 0.5349], ["H", "2i", 0.1902, 0.9763, 0.1015], ["H", "2i", 0.1896, 0.2025, 0.674], ["H", "2i", 0.2074, 0.4158, 0.8948], ["H", "2i", 0.2772, 0.8725, 0.4117], ["H", "2i", 0.2793, 0.0746, 0.8608], ["H", "2i", 0.384, 0.8276, 0.9317], ["H", "2i", 0.379, 0.6357, 0.4631], ["H", "2i", 0.4388, 0.6039, 0.7337], ["O", "2i", 0.1198, 0.3348, 0.8085], ["N", "2i", 0.2019, 0.0376, 0.3284], ["N", "2i", 0.2106, 0.1149, 0.5862], ["N", "2i", 0.301, 0.8589, 0.522], ["I", "2i", 0.3405, 0.6443, 0.142]], "relaxed_in": "r²SCAN+rVV10", "starting_structure": "a measured one from the Crystallography Open Database"}, "values": {"filled_shells": {"C 2p": {"electrons_per_atom": 2.6, "centre_eV": -5.41, "lower_mark_eV": -9.4, "upper_mark_eV": -1.8}, "H 1s": {"electrons_per_atom": 0.6, "centre_eV": -6.66, "lower_mark_eV": -10.0, "upper_mark_eV": -4.0}, "O 2p": {"electrons_per_atom": 5.0, "centre_eV": -4.56, "lower_mark_eV": -7.9, "upper_mark_eV": -2.2}, "N 2p": {"electrons_per_atom": 3.4, "centre_eV": -5.62, "lower_mark_eV": -10.3, "upper_mark_eV": -1.4}, "I 5p": {"electrons_per_atom": 5.7, "centre_eV": -0.29, "lower_mark_eV": -0.7, "upper_mark_eV": -0.1}}, "shares_within_0.3_eV_of_the_valence_band_top_percent": {"I 5p": 89, "C 2p": 5, "N 2p": 3, "O 2p": 1, "H 1s": 1, "the rest": 1}, "shares_within_0.3_eV_of_the_conduction_band_bottom_percent": {"C 2p": 74, "N 2p": 21, "the rest": 4}, "shares_of_the_highest_filled_state_percent": {"I 5p": 90, "O 2p": 3, "N 2p": 2, "C 2p": 2, "H 1s": 1, "the rest": 1}, "shares_of_the_lowest_empty_state_percent": {"C 2p": 76, "N 2p": 18, "the rest": 5}}, "ground_state": {"method": "r²SCAN+rVV10", "program": "our DFT code", "energy_above_hull_meV_per_atom": 166, "magnetic_order": "none"}, "notes_on_the_results": {"notes": ["What a shell has below the lowest energy that is counted, as in the 2s bands of N, O and F, is left out, so its count can be short. That limit may run through a band here, so the marks and centres of H 1s and N 2p may depend on it."]}, "run_times": {"this_property": ["Our DFT code, r²SCAN+rVV10 single point with density of states (54 atoms, 36 k-points, 392-point k-mesh for the density of states): 86 s on 16 vCPUs (AMD EPYC)."]}}